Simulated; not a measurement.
{"formula": "KTlMgBr4", "space_group": "P2_1/m", "property": "refractive index and optical absorption", "method": {"name": "r²SCAN with spin–orbit coupling, by independent particles, with the shift that would give HSE06's gap without the coupling, and without excitons, local fields or phonons", "program": "dft", "known_error": "In our tests it missed 15 measured gaps of compounds of Tl, Pb or Bi by 0.4 eV on average, mostly too low, and eight refractive indices were 4% too high."}, "notes": ["Each transition is smeared by 0.1 eV, which limits how well an onset is placed.", "In our tests on five halides of Tl or Pb, HSE06's gap with the coupling was 0.4 to 1.0 eV narrower than the measured one.", "The remaining notes are on the crystal's structure and ground state.", "Without spin–orbit coupling, the gap in r²SCAN+rVV10 of a halide of Tl or Pb is typically about 10% too narrow.", "With spin–orbit coupling a gap in r²SCAN+rVV10 is usually too narrow, so it needn't be nearer the real one than the gap without."], "structure": {"cell": {"a": 7.471, "b": 7.366, "c": 8.917, "beta": 108.15}, "sites": [["K", "2e", 0.2253, 0.25, 0.0583], ["Tl", "2e", 0.2591, 0.25, 0.5641], ["Mg", "2e", 0.775, 0.25, 0.2008], ["Br", "2e", 0.584, 0.25, 0.3825], ["Br", "2e", 0.5861, 0.25, 0.9172], ["Br", "4f", -0.0029, 0.0066, 0.7434]], "relaxed_in": "r²SCAN+rVV10", "starting_structure": "a calculated one from the Alexandria database"}, "values": {"refractive_index_at_long_wavelengths": 1.83, "electronic_permittivity": 3.36, "refractive_index_at_589_nm": 1.88, "refractive_index_at_589_nm_by_polarisation": {"along b": 1.87, "nearly perpendicular to the bc plane": 1.88, "at 7° from c": 1.91}, "birefringence_at_long_wavelengths": 0.037, "birefringence_at_589_nm": 0.041, "abbe_number": 23, "onset_of_direct_absorption_at_1_per_μm_eV": 4.7, "onset_above_band_gap_eV": 0.09, "onset_of_direct_absorption_at_10_per_μm_eV": 4.79, "direct_absorption_at_589_nm_per_μm": 0, "efficiency_of_an_ideal_solar_cell_0.5_μm_thick_by_direct_absorption_percent": 0.0}, "ground_state": {"method": "r²SCAN+rVV10", "program": "dft", "energy_above_hull_meV_per_atom": 50, "magnetic_order": "none"}, "notes_on_the_results": {"notes": ["Every transition is moved up by 0.43 eV, which without the coupling would make the least direct gap 5.14 eV, as in HSE06. The coupling narrows r²SCAN's least direct gap by 0.44 eV, to 4.28 eV, which the shift makes 4.70 eV. It narrows r²SCAN's band gap by 0.36 eV, and the same change turns the 4.98 eV in HSE06 into 4.61 eV.", "All polarisations reach 1 per μm together, at 4.70 eV.", "Up to 12 eV, the mean ε₂, smoothed by 0.1 eV, has peaks of 2.9 at 5.2 eV, 4.4 at 6.5 eV and 4.2 at 9.8 eV.", "Without the coupling, by the same functional and shift, absorption would reach 1 per μm at 5.14 eV, which is 0.16 eV above its band gap of 4.98 eV; the spread between polarisations would be 0.13 eV; the index at 589 nm would be 1.87; the Abbe number would be 25.5; a film's efficiency would be 0.0%."]}, "run_times": {"this_property": ["r²SCAN single point (14 atoms, 3×3×3 k-mesh): 11 s on 4 vCPUs (Intel Xeon).", "r²SCAN single point (14 atoms, 90 k-points): 5 s on 16 vCPUs (AMD EPYC).", "r²SCAN single point with band energies, 2 runs (14 atoms, 3×3×3 k-mesh): 11 s (bands at 74 k-points) and 18 s (bands at 31 k-points) on 16 vCPUs.", "r²SCAN single point with band energies (14 atoms, 3×3×3 k-mesh, bands at 24 k-points): 18 s on 4 vCPUs (Intel Xeon).", "HSE06 single point with band energies (14 atoms, 18 k-points, bands at 10 k-points): 41 s on 16 vCPUs (Intel Xeon).", "r²SCAN+SOC single point with band energies (14 atoms, 3×3×3 k-mesh, with a search for the band edges over many further k-points): 17 s on 16 vCPUs (Intel Xeon).", "r²SCAN+SOC single point with independent-particle optics (14 atoms, 80 k-points, 640-point k-mesh for the optics, 282 bands): 13 min on 16 vCPUs (Intel Xeon).", "r²SCAN single point with independent-particle optics (14 atoms, 80 k-points, 640-point k-mesh for the optics, 141 bands): 90 s on 16 vCPUs (Intel Xeon).", "r²SCAN single point with independent-particle optics (14 atoms, 40 k-points, 141 bands, k·p interpolation between the k-points): 68 s on 4 vCPUs (Intel Xeon).", "Together these used 4.4 vCPU-hours."]}}